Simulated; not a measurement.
{"formula": "La5Mg3", "space_group": "P4/mmm", "property": "optical response and colour of a metal", "method": {"name": "r²SCAN", "program": "dft", "known_error": "In our tests on 21 metals, its reflectance near 633 nm missed the measured one by 4 percentage points in the median, but by 19 to 28 in copper, TiN and AuAl₂, and in an earlier test by 38 in VN."}, "notes": ["The spectrum is that of independent particles, without local fields or spin–orbit coupling. The free electrons' damping isn't calculated, but taken as 0.1 eV. The transitions between bands are smeared by 0.1 eV, and their lifetimes, which would smooth peaks and dips, are left out.", "A reflectance is a flat surface's at normal incidence, and the colour is that of its mirror reflection in daylight. They and ε are means over polarisations. The film is free-standing and has that mean ε, and the sunlight is AM1.5G. The sphere is far smaller than the wavelength, and a value for a range is a mean over photon energy.", "These are the figures of the magnetic order that is given, and can change much with that order. The plasma energy and colour can be far off if the moments are false. r²SCAN misplaces the f levels of La, so the transitions from or to them are unreliable.", "The lowest plasmon is taken as the first energy at which ε₁ rises through zero with an ε₂ under 2, or under 5 if that zero is sharp. The strongest peak of energy loss can lie far higher. Over 8 eV ε₁ often grazes zero, so the plasmon can be many eV wide, and another zero could have counted. Its energy hasn't been tested against measurement.", "The remaining notes are on the crystal's structure and ground state.", "r²SCAN can give a metal moments that are too large, or that the real one lacks, and can choose the wrong order."], "caution": "The crystal's structure or ground state is in some doubt; see the notes after the results.", "values": {"unscreened_plasma_energy_of_free_electrons_eV": 2.89, "least_unscreened_plasma_energy_over_polarisations_eV": 1.82, "polarisation_of_plasmon_and_onset": "across c", "lowest_plasmon_eV": 10.42, "interband_onset_eV": null, "reflectance_percent": {"450 nm": 59, "550 nm": 64, "633 nm": 64, "650 nm": 64}, "permittivity_at_633_nm": {"ε1": -9.3, "ε2": 22}, "interband_ε2": {"0.5 eV": 65, "0.75 eV": 46, "1 eV": 36, "1.25 eV": 30, "1.5 eV": 26, "2 eV": 20, "3 eV": 9.1, "5 eV": 3.4}, "plasmonic_quality_−ε1/ε2_at_633_nm": 0.43, "colour_CIELAB": {"L*": 84, "a*": -1, "b*": 3, "C*": 3}, "sunlight_absorbed_by_an_opaque_piece_percent": 37, "daylight_through_a_10_nm_film_percent": 24, "width_of_hyperbolic_range_eV": 0.0, "absorption_of_a_small_sphere_in_water_um2_per_um3": {"400 to 700 nm": 19, "700 to 1350 nm": 5.1}, "mean_interband_ε2_from_800_to_2500_nm": 38}, "structure": {"cell": {"a": 3.983, "c": 16.831}, "sites": [["La", "1a", 0, 0, 0], ["La", "2g", 0, 0, 0.2353], ["La", "2h", 0.5, 0.5, 0.3834], ["Mg", "1b", 0, 0, 0.5], ["Mg", "2h", 0.5, 0.5, 0.118]], "relaxed_in": "r²SCAN", "starting_structure": "a calculated one from the Alexandria database"}, "ground_state": {"method": "r²SCAN", "program": "dft", "energy_above_hull_meV_per_atom": 9, "magnetic_order": "ferromagnetic", "kind_of_order_is_decided_in_this_method": false}, "notes_on_the_results": {"notes": ["The free electrons' plasma energy is 2.89 eV (3.3 across c and 1.8 along c). The plasmon is given for light polarised across c, where the crystal conducts best. With the transitions between bands, the lowest plasmon lies at 10.42 eV, where that polarisation's ε₁ rises through zero and ε₂, with the free electrons' part, is 0.30.", "For light polarised across c, the ε₂ of the transitions between bands is already over 1 at 0.3 eV, the lowest energy that is looked at, so no onset is given. A clear window, in which it stays under 1 just above the plasmon, is looked for only where the plasmon lies under 5 eV.", "At 633 nm, depending on the polarisation, it reflects 67% across c and 60% along c, a contrast of 7 points.", "The absorption of a small sphere of it in water has no strong, clear peak between 0.5 and 5 eV, but rises to 135 μm² per μm³ by 5 eV. The sphere's plasmon needs ε₁ near −3.5 and a small ε₂.", "From 0.3 eV, the lowest energy that is looked at, to 0.36 eV, ε₁ is negative for one polarisation and positive for another. But to count as hyperbolic it has to be larger in size than ε₂ in both, and no such range is 0.05 eV wide. Within that stretch it comes nearest at 0.30 eV, where ε is −79 + 133i across c and 23 + 161i along c.", "The remaining notes are on the crystal's structure and ground state.", "The magnetic order is undecided, since the lowest states are too close to rank with confidence."]}, "run_times": {"this_property": ["r²SCAN single point with independent-particle optics (8 atoms, 324 k-points, 162-point k-mesh for the optics, 178 bands, k·p interpolation between the k-points, spin-polarised): 2.8 min on 4 vCPUs (AMD EPYC)."]}}